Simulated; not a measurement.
{"formula": "Ba2CeFeO6", "space_group": "Fm-3m", "property": "relaxed structure and formation energy", "method": {"name": "r²SCAN+U (U = 1 eV on Ce and 2.5 eV on Fe)", "program": "dft", "known_error": "On oxides and halides of Ce and uranium in our tests, it missed measured formation enthalpies by 0.04 eV per atom on average."}, "notes": ["A learned potential took the relaxation's first steps, and DFT finished it. No distortion of lower symmetry was looked for, except any that an order of spins or orbitals brings, so the crystal may be unstable against one.", "The hull is built from a list of measured and predicted phases of these elements, in the same method. Most of those were relaxed by a learned potential and then loosely by DFT, which in a few left the potential's cell as it was.", "The energies of the metals with a U, and of O₂, F₂ and Cl₂, each have a shift that is fitted to measured formation enthalpies.", "The states at the Fermi level are averaged over about 0.1 eV.", "The formation energy is relative to bcc Ba, Ce's fitted energy, Fe's fitted energy and O₂'s fitted energy.", "Our list of phases has no other structure of this formula, so none was compared.", "r²SCAN+U can choose the wrong magnetic order, or give one to a crystal that really has none."], "caution": "Some of these results are doubtful; see the notes after them.", "values": {"formation_energy_eV_per_atom": -2.814, "energy_above_hull_meV_per_atom": 33, "band_gap_eV": 0.0, "states_at_fermi_level_per_eV_per_atom": 0.22, "unenhanced_sommerfeld_coefficient_mJ_per_K2_per_mol_of_atoms": 0.51, "density_g_per_cm3": 6.44, "volume_Å3_per_atom": 14.62, "magnetic_order": "ferromagnetic", "kind_of_order_is_decided_in_this_method": false, "net_moment_μB_per_formula_unit": 4.0, "dimensions_of_bonding": 3, "is_polar": false, "nearest_neighbours_Å": {"Fe–O": 1.97, "Ce–O": 2.21, "Ba–O": 2.96}, "neighbours": {"Ba": "12 O at 2.96 Å [BaO₁₂ cuboctahedron]", "Ce": "6 O at 2.21 Å [CeO₆ octahedron]", "Fe": "6 O at 1.97 Å [FeO₆ octahedron]", "O": "1 Fe at 1.97 Å, 1 Ce at 2.21 Å and 4 Ba at 2.96 Å"}, "shortest_distances_of_other_pairs_Å": {"Ba–Ce": 3.62, "Ba–Fe": 3.62}, "lowest_mixture_of_other_formulas": [{"formula": "BaCeO3", "space_group": "Pnma", "share_of_atoms": 0.5, "formation_energy_eV_per_atom": -3.486, "structure_is_from": "the Materials Project"}, {"formula": "BaFeO3", "space_group": "R3m", "share_of_atoms": 0.5, "formation_energy_eV_per_atom": -2.208}], "energy_above_that_mixture_meV_per_atom": 33}, "structure": {"cell": {"a": 8.362}, "sites": [["Ba", "8c", 0.25, 0.25, 0.25], ["Ce", "4a", 0, 0, 0], ["Fe", "4b", 0.5, 0.5, 0.5], ["O", "24e", 0.2641, 0, 0]], "relaxed_in": "r²SCAN+U (U = 1 eV on Ce and 2.5 eV on Fe)", "before_relaxation": {"source": "a calculated one from the Alexandria database", "space_group": "Fm-3m", "cell": {"a": 8.449}, "sites": [["Ba", "8c", 0.25, 0.25, 0.25], ["Ce", "4a", 0, 0, 0], ["Fe", "4b", 0.5, 0.5, 0.5], ["O", "24e", 0.2623, 0, 0]]}}, "notes_on_the_results": {"notes": ["Through its 12 O, Ba shares faces with 6 Ba, 4 Ce and 4 Fe, and corners with 12 Ba. Through its 6 O, Ce shares faces with 8 Ba, and corners with 6 Fe. Through its 6 O, Fe shares faces with 8 Ba, and corners with 6 Ce.", "The relaxed crystal is itself among the listed phases, one built by analogy with a form of Ba₂FeUO₆.", "The magnetic order is undecided, since the lowest states are too close to rank with confidence.", "The Fe ions lie on a symmetry axis and, by a rough count from the net moment, may have their d level partly filled. Uniform strains that split it led to no clearly lower state, but no run started from a Jahn–Teller distortion that alternates from ion to ion. So r²SCAN+U could have missed a gap that needs such a distortion, or an order of the orbitals or charges.", "Occupations of the f and d shells' natural orbitals, out of 1 for each spin, with U = 1 eV on Ce and 2.5 eV on Fe: Ce, majority 0.11 × 3, 0.05 × 3, 0.00 and minority 0.10 × 3, 0.05 × 3, 0.00; Fe, majority 0.99 × 3, 0.90 × 2 and minority 0.32 × 2, 0.11 × 3.", "The electrons with a U may settle in several states, and this is the lowest that a search found in this cell.", "Its electrons could fill whole bands, but these overlap the next by at least 1.22 eV.", "The crystal comes out as a metal with its U, which suits insulators: a U favours moments, and an order of charges or orbitals that would open a gap can be missed."]}, "run_times": {"relaxation_and_ground_state": ["The learned potential PET-OMat, first guess at the structure, which DFT may not use (10 atoms): 8 s on 4 vCPUs (Intel Xeon).", "r²SCAN+U single point, 16 runs: from 9 s (10 atoms, 6×6×6 k-mesh, spin-polarised, light settings) to 87 s (20 atoms, 108 k-points, spin-polarised, light settings) on 4 vCPUs, summing to 7.0 min.", "r²SCAN+U single point, 3 runs (spin-polarised): from 9 s (20 atoms, 108 k-points, light settings) to 50 s (20 atoms, 432 k-points) on 16 vCPUs (AMD EPYC), summing to 80 s.", "r²SCAN+U search for the lowest filling of the orbitals, 2 runs (10 atoms, 16 k-points, spin-polarised, light settings): 10 s each on 4 vCPUs (Intel Xeon).", "r²SCAN+U relaxation (10 atoms, 7×7×7 k-mesh, spin-polarised, 5 steps): 20 s on 16 vCPUs (AMD EPYC).", "r²SCAN+U single point with band energies (10 atoms, 864 k-points, bands at 68 k-points, spin-polarised): 15 s on 16 vCPUs (AMD EPYC).", "r²SCAN+U single point with band energies (10 atoms, 864 k-points, bands at 12 k-points, spin-polarised): 44 s on 4 vCPUs (Intel Xeon).", "Together these used 63 vCPU-minutes."]}}